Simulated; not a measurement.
{"reaction": "SiHCl3 + H2O → SiCl3(OH) + H2", "what": "Exchange of H in trichlorosilane (TCS) with H2O, in the gas", "ligands": {"OH": "hydroxo"}, "about": "Each species is calculated as one uncharged molecule in vacuum, in its lowest form found, whatever its form in a real solid, liquid or vapour. Molecules are chosen to fill series, and some have never been made.", "series": ["Exchange of X in SiCl3X with H2O, in the gas", "Exchange of H in SiHZ3 with H2O, in the gas", "Exchange of H in SiHCl3 with a co-reactant, in the gas"], "method": {"program": "The DFT code, in Gaussian basis sets, with all electrons and scalar relativity (X2C).", "structures": "Shapes, conformers and spins were searched with the learned potential OrbMol-v2. The lowest few of each spin were then relaxed in PBE0-D3(BJ), which also gave the harmonic vibrations. That used x2c-TZVPPall on C and H, and the energies' basis on other atoms.", "energies": "Single points on those structures, each with a search for lower electronic states, in x2c-TZVPPall (quadruple zeta from K on) with added diffuse functions, and with no counterpoise correction. Open shells are unrestricted, and so is a singlet where that lowers it. Each species has the spin that is lowest in ωB97M-V, which is the main method. ωB97M(2) is a double hybrid.", "CCSD(T)": "On restricted Hartree–Fock orbitals, in x2c-TZVPPall, plus MP2's change on going to x2c-QZVPPall with added diffuse functions. Hf to Hg instead have cc-pwCVTZ-PP and cc-pwCVQZ-PP, with core potentials. The valence is correlated, with any shells just under it, and the rest is frozen. It isn't extrapolated to a complete basis.", "thermal_terms": "An ideal gas at 1 bar, of rigid rotors with PBE0-D3(BJ)'s unscaled harmonic vibrations. The entropy of modes under about 100 cm⁻¹ is damped by Grimme's formula. Only one conformer counts, so entropies and free energies of floppy molecules are rough. All the methods share these terms, and the spin–orbit shift.", "charges_and_bond_orders": "Intrinsic charges and spin populations come from the DFT code's own form of intrinsic atomic orbitals, and bond orders are Wiberg–Mayer indices in similar orbitals.", "spin_orbit_coupling": "Only degenerate radicals' first-order lowering is counted, from their PBE0 orbitals, or for a free atom from the DFT code's built-in PBE atom."}, "check_against_measurements": "On 30 measured exchange enthalpies (nearly all the mean, per ligand, of replacing all of a centre's halides, methyls or hydrides with HF or water), ωB97M-V is off by a mean of 5 kJ/mol (11%), and passes the marks that were set beforehand. Its changes between like molecules are 19% off, and 58 of the 58 clear ones have the right sign. The other methods' mean errors are PBE0-D3(BJ) 15% on 32, r²SCAN-D4 10% on 32, ωB97M(2) 9.7%, CCSD(T) 7.6%. Cases that the two ωB97M functionals were probably fitted to don't count for those.", "check_of_the_search": "Of 139 random reactions that were searched again, with 2.5 times the effort and other random starts, 0 of 263 species and 2 of 32 saddles came out over 4 kJ/mol lower. The largest fall in a barrier was 41 kJ/mol (13%). The reaction enthalpies moved by a mean of 0.1 kJ/mol (0.04%). That leaves out 1 whose repeat hadn't ended.", "products_less_reactants": {"enthalpy_at_298_K_kJ_per_mol": {"ωB97M-V": -94.9, "PBE0-D3(BJ)": -86.8, "r²SCAN-D4": -100.4, "ωB97M(2)": -93.9, "CCSD(T)": -95.0}, "agreement": "The 5 values agree on its sign. They span 14 kJ/mol, or 14% of ωB97M-V's.", "its_parts_kJ_per_mol": {"ωB97M-V electronic energy": -82.3, "spin–orbit shift": 0.0, "PBE0-D3(BJ) zero-point energy": -15.4, "heating to 298 K": 2.8}, "PBE0-D3(BJ)_entropy_at_298_K_J_per_mol_K": -21, "ωB97M-V_Gibbs_energy_at_1_bar_kJ_per_mol": {"298 K": -89, "500 K": -85, "700 K": -83}, "D3(BJ)_dispersion's_part_of_PBE0's_value_kJ_per_mol": -2.8}, "barrier": {"path": "One step, in the reactant's spin, in which one molecule of the co-reactant binds to the centre, and passes a hydrogen to the leaving ligand's donor atom. No other mechanism was searched, and one may be faster. Any complex of the two reactants isn't calculated here. Where a Lewis acid meets a base such as NH3 or H2O, the barrier from their complex can be higher by 100 kJ/mol or more.", "search": "It's the lowest found in 16 tries with the learned potential OrbMol-v2, refined in PBE0-D3(BJ). It was followed downhill to both sides in PBE0-D3(BJ) too.", "check_against_measurements": "This kind of step is unchecked, as the check had no such case. A check on 9 measured activation energies (of β-hydride elimination from alkyls of B, Al and Ga, and of the decay of SiH4, Si2H6 and GeH4) missed its marks, as only 5 gave a saddle in PBE0. With ωB97M-V added for such saddles, 9 of the same cases give one, and ωB97M-V is off by a mean of 10 kJ/mol (6.3%), and most on Si2H6, whose saddle lies under its products. Its changes between like molecules are 83% off, and too few are clear for a verdict.", "from_the_separate_reactants_to_the_saddle_without_tunnelling": {"enthalpy_at_298_K_kJ_per_mol": {"ωB97M-V": 139.4, "PBE0-D3(BJ)": 130.5, "r²SCAN-D4": 124.5, "ωB97M(2)": 146.6, "CCSD(T)": 150.3}, "agreement": "The 5 values agree on its sign. They span 26 kJ/mol, or 19% of ωB97M-V's.", "its_parts_kJ_per_mol": {"ωB97M-V electronic energy": 147.0, "spin–orbit shift": 0.0, "PBE0-D3(BJ) zero-point energy": -2.4, "heating to 298 K": -5.3}, "PBE0-D3(BJ)_entropy_at_298_K_J_per_mol_K": -142, "ωB97M-V_Gibbs_energy_at_1_bar_kJ_per_mol": {"298 K": 182, "500 K": 211, "700 K": 241}, "D3(BJ)_dispersion's_part_of_PBE0's_value_kJ_per_mol": -7.8}, "saddle_in_PBE0-D3(BJ)": {"imaginary_wavenumber_cm⁻¹": 1361, "breaking": [{"bond": "O–H", "length_Å": 1.142, "order": 0.45}, {"bond": "Si–H", "length_Å": 1.677, "order": 0.45}], "forming": [{"bond": "H–H", "length_Å": 1.12, "order": 0.28}, {"bond": "Si–O", "length_Å": 1.796, "order": 0.51}], "moving_hydrogen's_intrinsic_charge_e": 0.34, "centre's_intrinsic_charge_e": 1.18, "atoms_Å": "Si 0.000 0.000 0.000; H 1.490 -0.752 0.161; Cl 0.950 1.519 -1.002; Cl -0.132 0.123 2.036; Cl -1.979 0.463 -0.514; O -0.111 -1.606 -0.797; H 0.991 -1.485 -0.524; H -0.524 -1.717 -1.663"}}, "rates": {"method": "Transition-state theory for this one path, with no tunnelling or recrossing, for a free precursor molecule in 100 Pa of the co-reactant. It's capped where the step or its reverse would outrun the collisions of hard spheres 5 Å across. Where the two bind by over about 90 kJ/mol, most of the precursor can be held as their complex, and reacts more slowly than this. It's the forward rate alone, in the high-pressure limit, so a small molecule at a reactor's pressure can be far slower, and a surface far faster. The rates aren't checked against measurements, and an error of 10 kJ/mol changes one 8-fold at 300 °C. The methods share their entropies, whose error can be tenfold too, and isn't in the spread.", "200 °C": {"log10_of_the_rate_per_s": {"ωB97M-V": -12.9, "PBE0-D3(BJ)": -11.9, "r²SCAN-D4": -11.3, "ωB97M(2)": -13.7, "CCSD(T)": -14.1}, "spread_across_methods_in_powers_of_ten": 2.9, "in_ωB97M-V": {"set_by": "the saddle", "ΔH_kJ_per_mol": 139, "log10_of_the_prefactor_of_exp(−ΔH/RT)_per_s": 2.5}}, "300 °C": {"log10_of_the_rate_per_s": {"ωB97M-V": -10.2, "PBE0-D3(BJ)": -9.4, "r²SCAN-D4": -8.8, "ωB97M(2)": -10.8, "CCSD(T)": -11.2}, "spread_across_methods_in_powers_of_ten": 2.4, "in_ωB97M-V": {"set_by": "the saddle", "ΔH_kJ_per_mol": 140, "log10_of_the_prefactor_of_exp(−ΔH/RT)_per_s": 2.6}}, "400 °C": {"log10_of_the_rate_per_s": {"ωB97M-V": -8.2, "PBE0-D3(BJ)": -7.5, "r²SCAN-D4": -7.1, "ωB97M(2)": -8.8, "CCSD(T)": -9.1}, "spread_across_methods_in_powers_of_ten": 2.0, "in_ωB97M-V": {"set_by": "the saddle", "ΔH_kJ_per_mol": 140, "log10_of_the_prefactor_of_exp(−ΔH/RT)_per_s": 2.7}}}, "species": [{"species": "SiHCl3", "name": "trichlorosilane (TCS)", "formula": "HCl3Si", "spin": "singlet", "starts_relaxed": {"by the learned potential": 16, "by DFT, until clearly higher": 3}, "in_PBE0-D3(BJ)": {"bonds_to_the_centre": [{"ligand": "H", "count": 1, "distances_Å": {"Si–H": 1.468}, "bond_order": 0.87, "relaxed_force_constant_N_per_m": 304, "ligand's_intrinsic_charge_e": -0.12}, {"ligand": "Cl", "count": 3, "distances_Å": {"Si–Cl": 2.03}, "bond_order": 0.91, "relaxed_force_constant_N_per_m": 300, "ligand's_intrinsic_charge_e": -0.3}], "angles_degrees": {"Cl–Si–Cl": [109, 110], "Cl–Si–H": [109]}, "centre's_charge_e": {"intrinsic": 1.02, "Bader": 2.89}, "dipole_moment_D": 0.8, "highest_filled_level_eV": -9.41, "orbital_gap_eV": 8.99, "zero_point_energy_kJ_per_mol": 37.0, "entropy_at_298_K_J_per_mol_K": 315, "strongest_harmonic_infrared_bands_[cm⁻¹,km/mol]": [[248, 6], [493, 23], [600, 275], [796, 242], [2303, 48]], "atoms_Å": "Si 0.000 0.000 0.000; H 1.067 -0.808 -0.602; Cl 0.618 1.927 0.159; Cl -0.438 -0.725 1.845; Cl -1.654 -0.085 -1.173"}}, {"species": "H2O", "name": "water", "formula": "H2O", "smiles": "O", "spin": "singlet"}, {"species": "SiCl3(OH)", "name": "trichloro(hydroxy)silane", "formula": "HCl3OSi", "spin": "singlet", "starts_relaxed": {"by the learned potential": 24, "by DFT, until clearly higher": 3}, "in_PBE0-D3(BJ)": {"bonds_to_the_centre": [{"ligand": "Cl", "count": 2, "distances_Å": {"Si–Cl": 2.031}, "bond_order": 0.89, "relaxed_force_constant_N_per_m": 295, "ligand's_intrinsic_charge_e": -0.31}, {"ligand": "Cl", "count": 1, "distances_Å": {"Si–Cl": 2.017}, "bond_order": 0.92, "relaxed_force_constant_N_per_m": 316, "ligand's_intrinsic_charge_e": -0.29}, {"ligand": "OH", "count": 1, "distances_Å": {"Si–O": 1.616}, "bond_order": 0.81, "relaxed_force_constant_N_per_m": 520, "ligand's_intrinsic_charge_e": -0.42}], "angles_degrees": {"Cl–Si–Cl": [108, 110], "Cl–Si–O": [107, 111]}, "centre's_charge_e": {"intrinsic": 1.33, "Bader": 3.06}, "dipole_moment_D": 1.58, "highest_filled_level_eV": -9.34, "orbital_gap_eV": 8.69, "zero_point_energy_kJ_per_mol": 51.9, "entropy_at_298_K_J_per_mol_K": 352, "strongest_harmonic_infrared_bands_[cm⁻¹,km/mol]": [[287, 39], [611, 393], [828, 275], [963, 74], [3924, 135]], "atoms_Å": "Si 0.000 0.000 0.000; Cl 0.314 -1.390 -1.447; Cl -0.054 1.843 -0.818; Cl -1.779 -0.417 0.887; O 1.205 0.009 1.077; H 1.383 -0.793 1.570"}}, {"species": "H2", "name": "hydrogen", "formula": "H2", "smiles": "[H][H]", "spin": "singlet"}], "run_times": ["search over shapes, conformers and spins, with the learned potential OrbMol-v2, 4 runs (2 to 6 atoms): 10 to 46 s each on 4 vCPUs (AMD EPYC).", "PBE0-D3(BJ) relaxations and vibrations, in the DFT code, 4 runs (2 to 6 atoms): 3 to 112 s each on 4 vCPUs (AMD EPYC).", "single points in four functionals, with PBE0's charges and bond orders, in the DFT code, 5 runs (2 to 8 atoms): 10 to 33 s each on 4 vCPUs (AMD EPYC).", "CCSD(T) in a triple-zeta basis, and MP2 in a quadruple-zeta one, in the DFT code, 3 runs (5 to 8 atoms): 10 to 28 s each on 8 vCPUs (AMD EPYC).", "CCSD(T) in a triple-zeta basis, and MP2 in a quadruple-zeta one, in the DFT code, 2 runs (2 to 3 atoms): 3 s each on 4 vCPUs (AMD EPYC).", "search for the saddle point, with the learned potential OrbMol-v2 (8 atoms): 62 s on 4 vCPUs (Intel Xeon).", "PBE0-D3(BJ) saddle search and vibrations, in the DFT code (8 atoms): 158 s on 4 vCPUs (AMD EPYC)."]}